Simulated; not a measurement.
{"formula": "Rb2CmF6", "space_group": "P-62m", "property": "effective masses", "method": {"name": "r²SCAN without spin–orbit coupling or phonons, as the bare bands' conductivity masses, averaged over each edge's carriers at 300 K", "program": "The DFT code and BoltzTraP2 26.3.1"}, "notes": ["A carrier's mass is the harmonic mean over directions.", "The distance to the next band is the least at one k-point, among the states within 0.1 eV of the edge.", "The masses are averaged over magnetic domains.", "A density-of-states mass is that of one band with both spins which would hold as many carriers.", "The moments are held in their order, which a real crystal may have lost at 300 K. Another order, even of nearly the same energy, can halve or double a heavy mass.", "Values are capped at 50 mₑ. A heavier mass is only rough, and the interpolation's noise can make it far too light.", "In reality an actinide's 5f bands are much changed by spin–orbit coupling and by correlation, which are left out, so the figures for any edge that is made of them are only a rough guide.", "The remaining notes are on the crystal's structure and ground state.", "Nearly all the compounds of Cm from which the hull is built are copies of like elements' compounds, so a missing competing phase is likelier than usual.", "A partly filled 5f shell has several states in r²SCAN, and a calculation can end in one that is up to 0.1 eV per atom above the lowest, with another gap and another ranking of the magnetic orders.", "The ground state's moments on curium are the spins alone, without the orbital moments that spin–orbit coupling brings. The real moments on curium, and their order, may be quite different, or they may vanish.", "r²SCAN puts the filled 5f levels of curium too high and the empty ones too low, so the real gap may be much wider than r²SCAN's, as it was by 1.5 to 2 eV in our tests of three dioxides.", "The ground state's two gaps alone don't show whether spin–orbit coupling has inverted the bands.", "With spin–orbit coupling a gap in r²SCAN is usually too narrow, unless the bands are inverted, so it needn't be nearer the real one than the gap without.", "r²SCAN can choose the wrong magnetic order, or give one to a crystal that really has none."], "caution": "Some of these results are doubtful; see the notes after them.", "structure": {"cell": {"a": 6.809, "c": 3.683}, "sites": [["Rb", "2c", "1/3", "2/3", 0], ["Cm", "1b", 0, 0, 0.5], ["F", "3f", 0.2172, 0, 0], ["F", "3g", 0.6736, 0, 0.5]], "relaxed_in": "r²SCAN", "starting_structure": "a guess, made by putting other elements into another crystal's structure, with its cell estimated from like compounds, by learned potentials and a fit to DFT's volumes"}, "values": {"electron_mass_mₑ": "over 50", "electron_masses_by_direction_mₑ": {"in the ab plane": "over 50", "along c": "over 50"}, "electron_density_of_states_mass_mₑ": 18, "effective_density_of_conduction_states_at_300_K_per_cm3": 1.9e+21, "conduction_bottom_at": "L", "distance_to_the_next_conduction_band_of_its_spin_eV": "over 5", "distance_to_the_conduction_bottom_of_the_other_spin_eV": 3.04, "hole_mass_mₑ": 19, "hole_masses_by_direction_mₑ": {"in the ab plane": 34, "along c": 9.9}, "hole_density_of_states_mass_mₑ": 12, "effective_density_of_valence_states_at_300_K_per_cm3": 1.1e+21, "valence_top_at": "M", "distance_to_the_next_valence_band_of_its_spin_eV": 0.0, "distance_to_the_valence_top_of_the_other_spin_eV": 0.22}, "ground_state": {"method": "r²SCAN", "program": "dft", "energy_above_hull_meV_per_atom": 31, "magnetic_order": "ferromagnetic", "kind_of_order_is_decided_in_this_method": false}, "notes_on_the_results": {"notes": ["Spin–orbit coupling, which is left out, takes much of r²SCAN's gap, so the real masses may be far from these, and even several times lighter.", "Electrons, whose edge lies at L: 120 mₑ in the ab plane and 87 along c, with a harmonic mean of 110. Their density-of-states mass, that of one band with both spins which would hold as many carriers as all their valleys do, is 17.9 mₑ. At the edge's own wavevector, the next band of its spin lies 8.71 eV higher. Among the states within 0.1 eV of the edge, that vertical distance falls to about 7.03 eV. The other spin's edge lies about 3.04 eV higher.", "HSE06 puts the valence top at L, so the holes' masses may differ from these.", "The gap of these bands, 0.26 eV, is well under HSE06's, 1.90, so their edges may be other states than the real ones, or have other shapes.", "The remaining notes are on the crystal's structure and ground state.", "The crystal lies 31 meV per atom above another structure of this formula, one built by analogy with a form of Rb₂TbF₆, in space group C2/c.", "The magnetic order is undecided, since the lowest states are too close to rank with confidence.", "A distortion to a lower symmetry strains the crystal by up to 0.8% and shifts atoms by up to 0.05 Å, which is averaged out in the structure that is given."], "on_the_method": {"known_error": "We have no test on magnets or on bands as narrow as its electrons' and holes', whose masses depend strongly on the functional, and whose real carriers often hop as small polarons."}}, "run_times": {"this_property": ["r²SCAN single point with band energies, 5 runs (9 atoms, 240 k-points, spin-polarised): from 29 s (bands at 45 k-points) to 48 s (bands at 320 k-points) on 16 vCPUs (Intel Xeon), summing to 3.2 min.", "r²SCAN single point with band energies (9 atoms, 240 k-points, bands at 1 k-point, spin-polarised): 1.7 min on 4 vCPUs (Intel Xeon).", "BoltzTraP2, band interpolation and Boltzmann transport (9 atoms, 9 bands, 326 irreducible k-points): 8 s on 4 vCPUs (Intel Xeon).", "Together these used 58 vCPU-minutes."]}}